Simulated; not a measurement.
{"formula": "C11H10N4O3", "space_group": "P-1", "property": "effective masses", "method": {"name": "r²SCAN+rVV10 without spin–orbit coupling or phonons, as the bare bands' conductivity masses, averaged over each edge's carriers at 300 K", "program": "The DFT code and BoltzTraP2 26.3.1"}, "notes": ["A carrier's mass is the harmonic mean over directions.", "The distance to the next band is the least at one k-point, among the states within 0.1 eV of the edge.", "Values are capped at 50 mₑ. A heavier mass is only rough, and the interpolation's noise can make it far too light.", "Coordinates of k are in the reciprocal axes of the conventional cell.", "The remaining notes are on the crystal's structure and ground state.", "In a crystal of molecules, the gap in r²SCAN+rVV10 was typically 35 to 45% narrower than by G₀W₀ in our tests."], "values": {"electron_mass_mₑ": 7.5, "electron_masses_by_direction_mₑ": {"at 7° from [011]": 4.2, "at 25° from [01−1]": 8.9, "at 19° from a": 22}, "electron_density_of_states_mass_mₑ": 8.0, "effective_density_of_conduction_states_at_300_K_per_cm3": 5.7e+20, "conduction_bottom_at": "near k = (−0.16, 0.35, 0.19)", "distance_to_the_next_conduction_band_eV": 0.07, "hole_mass_mₑ": 8.3, "hole_masses_by_direction_mₑ": {"at 12° from [110]": 4.0, "at 2° from [1−1−1]": 9.4, "at 15° from [1−11]": "over 50"}, "hole_density_of_states_mass_mₑ": 12, "effective_density_of_valence_states_at_300_K_per_cm3": 1.1e+21, "valence_top_at": "near k = (0.23, 0.18, 0.45)", "distance_to_the_next_valence_band_eV": 0.0}, "structure": {"cell": {"a": 7.719, "b": 7.884, "c": 10.121, "alpha": 75.41, "beta": 76.74, "gamma": 61.11}, "sites": [["C", "2i", 0.0007, 0.4402, 0.1841], ["C", "2i", 0.0249, 0.4295, 0.7359], ["C", "2i", 0.0769, 0.803, 0.8699], ["C", "2i", 0.1101, 0.6647, 0.7772], ["C", "2i", 0.2425, 0.6384, 0.6556], ["C", "2i", 0.238, 0.8899, 0.3305], ["C", "2i", 0.2597, 0.5077, 0.5787], ["C", "2i", 0.3305, 0.1271, 0.3891], ["C", "2i", 0.3623, 0.9806, 0.3031], ["C", "2i", 0.4109, 0.7242, 0.1525], ["C", "2i", 0.4669, 0.1834, 0.8768], ["H", "2i", 0.0569, 0.6565, 0.2413], ["H", "2i", 0.1056, 0.4198, 0.0912], ["H", "2i", 0.1154, 0.9229, 0.4135], ["H", "2i", 0.1717, 0.9795, 0.9089], ["H", "2i", 0.1722, 0.298, 0.5584], ["H", "2i", 0.3209, 0.8561, 0.7719], ["H", "2i", 0.3301, 0.7186, 0.6203], ["H", "2i", 0.3551, 0.4795, 0.4819], ["H", "2i", 0.3477, 0.2111, 0.9621], ["H", "2i", 0.4325, 0.6189, 0.091], ["O", "2i", 0.064, 0.1646, 0.0356], ["O", "2i", 0.1852, 0.1584, 0.4851], ["O", "2i", 0.4419, 0.208, 0.3606], ["N", "2i", 0.1535, 0.4066, 0.6204], ["N", "2i", 0.2008, 0.8827, 0.8467], ["N", "2i", 0.2633, 0.7605, 0.2561], ["N", "2i", 0.4899, 0.0566, 0.8013]], "relaxed_in": "r²SCAN+rVV10", "starting_structure": "a measured one from the Crystallography Open Database"}, "ground_state": {"method": "r²SCAN+rVV10", "program": "dft", "energy_above_hull_meV_per_atom": 219, "magnetic_order": "none"}, "notes_on_the_results": {"notes": ["Holes, whose edge lies at a point near k = (0.23, 0.18, 0.45): 4.05 mₑ at 12° from [110], 9.43 at 2° from [1−1−1] and 110 at 15° from [1−11], with a harmonic mean of 8.28. Their density-of-states mass, with all bands and valleys, is 12.1 mₑ. At the edge's own wavevector, the next band lies 0.12 eV lower. Among the states within 0.1 eV of the edge, that vertical distance falls to zero.", "The remaining notes are on the crystal's structure and ground state.", "Its volume ends 5% smaller than in the measured structure from which it began. The calculation leaves out thermal and zero-point expansion."], "on_the_method": {"known_error": "We have no test on crystals of molecules or on bands as narrow as its electrons' and holes', whose masses depend strongly on the functional, and whose real carriers often hop as small polarons."}}, "run_times": {"this_property": ["r²SCAN+rVV10 single point with band energies, 6 runs (56 atoms, 18 k-points): from 8 s (bands at 2 k-points) to 57 s (bands at 320 k-points) on 16 vCPUs, summing to 2.9 min.", "BoltzTraP2, band interpolation and Boltzmann transport (56 atoms, 6 bands, 312 irreducible k-points): 8 s on 4 vCPUs (Intel Xeon).", "Together these used 47 vCPU-minutes."]}}